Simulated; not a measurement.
{"formula": "NaTbF4", "space_group": "I4_1/amd", "property": "orbital make-up of the electronic states", "method": {"name": "r²SCAN, with Löwdin's projections of the states", "program": "our DFT code", "known_error": "In our tests on 61 crystals, our DFT code and VASP agreed within 0.05 eV on a centre and 1 point on a share nine times in ten, but another choice of orbitals often changes a share by 10 to 60% of itself, and typically moves a centre by 0.1 eV, or by 0.3 for an early metal's d and 0.7 for a metal's p."}, "notes": ["Our DFT code projects the states on free atoms' orbitals, made orthogonal by Löwdin's method, and our own script averages over energy, so counts and shares are approximate.", "A shell's centre is the mean energy of the middle 80% of its filled states, over all its element's atoms, and its marks are the means around their 10% and 90% points. Its count includes its share of the bonds, so a formally empty shell has one too.", "What a shell has below the lowest energy that is counted, as in the 2s bands of N, O and F, is left out, so its count can be short.", "Energies are from the valence-band top, and states are counted down to −12 eV. A shell may have gaps between its marks, so its centre is a mean and needn't be a level. Weight in a distant band can pull a mark far out, and the centre too.", "The shares of the highest filled and the lowest empty state are means over any states that are degenerate with them. Those within 0.3 eV can differ, since a flatter band nearby can outweigh that state.", "The d shell of Tb is wide enough to take in part of the neighbours' states, so its weight in the filled states can be too high.", "The remaining notes are on the crystal's structure and ground state.", "Tb is calculated as trivalent, with its 4f electrons held in the core, so their moment and levels are left out. Its PAW file is pslibrary's, regenerated with an added f projector that was set by agreement with VASP.", "Tb's filled 4f level can really lie above the anions' bands, and narrow the gap greatly.", "The gap in r²SCAN is usually too narrow, unless a real 4f level lies inside it."], "caution": "Some of these results are doubtful; see the notes after them.", "values": {"filled_shells": {"Tb 5d": {"electrons_per_atom": 1.0, "centre_eV": -2.3, "lower_mark_eV": -2.8, "upper_mark_eV": -1.3}, "F 2p": {"electrons_per_atom": 5.6, "centre_eV": -1.39, "lower_mark_eV": -2.6, "upper_mark_eV": -0.4}}, "shares_within_0.3_eV_of_the_valence_band_top_percent": {"F 2p": 99}, "shares_within_0.3_eV_of_the_conduction_band_bottom_percent": {"F 2p": 1, "Tb 5d": 1, "the rest": 98}, "shares_of_the_highest_filled_state_percent": {"F 2p": 100}, "shares_of_the_lowest_empty_state_percent": {"the rest": 100}}, "structure": {"origin_choice": 2, "cell": {"a": 5.419, "c": 10.739}, "sites": [["Na", "4a", 0, 0.75, 0.125], ["Tb", "4b", 0, 0.25, 0.375], ["F", "16f", 0.2667, 0, 0]], "relaxed_in": "r²SCAN", "starting_structure": "a calculated one from the Open Quantum Materials Database"}, "ground_state": {"method": "r²SCAN", "program": "our DFT code", "energy_above_hull_meV_per_atom": 27, "magnetic_order_without_4f_moments": "none"}, "notes_on_the_results": {"notes": ["The rest of the states lies in shells that aren't named, such as most elements' outer s, or in no orbital, as between the atoms. At the conduction-band bottom it is so large that the named shells are a poor description. Most metals' empty p shells aren't projected on, so their neighbours' counts and shares take in part of that weight.", "The remaining notes are on the crystal's structure and ground state.", "The crystal lies 27 meV per atom above another structure of this formula, one built by analogy with a form of NaYF₄, in space group P1."]}, "run_times": {"this_property": ["Our DFT code, r²SCAN single point with density of states (12 atoms, 5×5×5 k-mesh, 12×12×12 k-mesh for the density of states): 19 s on 16 vCPUs (Intel Xeon)."]}}